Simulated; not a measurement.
{"formula": "TmAs", "space_group": "Fm-3m", "property": "vacancy", "of": {"defect": "As vacancy", "charge": 0}, "method": {"name": "r²SCAN supercell, relaxed in a fixed cell", "program": "our DFT code", "known_error": "In 25 pure metals the vacancy's energy was 0.3 eV from the measured one on average and up to 1.1 eV off; no alloy or metallic compound was checked, and of magnetic compounds only two oxides, whose O vacancies were 0.3 and 0.9 eV too high."}, "notes": ["It is in a supercell of 54 atoms that repeats every 12.1 Å.", "Its cell was run without spin, so no moment was looked for.", "The 4f electrons of Tm are held in the core, so their moments are left out, and their number can't change beside a vacancy.", "In the compound the chemical potential of As is at most its element's, and wherever it is lower, the vacancy costs less by as much.", "The remaining notes are on the crystal's structure and ground state.", "Tm is calculated as trivalent, with its 4f electrons held in the core, so their moment and levels are left out. Its PAW file is pslibrary's, regenerated with an added f projector that was set by agreement with VASP."], "values": {"formation_energy_with_its_atom_put_in_its_element_eV": 3.77, "the_same_with_no_atom_moved_eV": 3.88, "element_as": "black As (space group Cmce, not its usual form)", "change_of_net_moment_without_4f_moments_muB": null}, "structure": {"cell": {"a": 5.719}, "sites": [["Tm", "4a", 0, 0, 0], ["As", "4b", 0.5, 0.5, 0.5]], "relaxed_in": "r²SCAN", "starting_structure": "a measured one from the Crystallography Open Database"}, "ground_state": {"method": "r²SCAN", "program": "our DFT code", "energy_above_hull_meV_per_atom": 0, "magnetic_order_without_4f_moments": "none"}, "notes_on_the_results": {"notes": ["Relaxing moves the nearest atoms: 6 Tm by 0.06 Å outwards.", "A learned potential (PET-OMat) gave DFT its first guess, and found no other low minimum by pushing the atoms around this vacancy."]}, "run_times": {"this_property": ["The learned potential PET-OMat, relaxations of a supercell with a vacancy (53 atoms, 1 defect position): 24 s on 16 vCPUs (AMD EPYC).", "Our DFT code, r²SCAN relaxation in a fixed cell, 2 runs (16 k-points): 12 s (54 atoms, 3 steps) and 15 s (53 atoms, 4 steps) on 16 vCPUs (AMD EPYC).", "Our DFT code, r²SCAN single point, 3 runs: from 3 s (2 atoms, 432 k-points) to 35 s (53 atoms, 16 k-points) on 4 vCPUs (AMD EPYC), summing to 42 s.", "Our DFT code, r²SCAN single point (53 atoms, 5×5×5 k-mesh): 33 s on 16 vCPUs (AMD EPYC).", "Together these used 25 vCPU-minutes.", "Its runs, timed or not, include those on the perfect crystal, but not any shared ones behind its element's energy."]}}